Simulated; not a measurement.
{"formula": "Ti4TaBi2", "space_group": "I4/mcm", "property": "orbital make-up of the electronic states", "method": {"name": "r²SCAN, with Löwdin's projections of the states", "program": "our DFT code", "known_error": "In our tests on 61 crystals, our DFT code and VASP agreed within 0.05 eV on a centre and 1 point on a share nine times in ten, but another choice of orbitals often changes a share by 10 to 60% of itself, and typically moves a centre by 0.1 eV, or by 0.3 for an early metal's d and 0.7 for a metal's p."}, "notes": ["Our DFT code projects the states on free atoms' orbitals, made orthogonal by Löwdin's method, and our own script averages over energy, so counts and shares are approximate.", "A shell's centre is the mean energy of the middle 80% of its filled states, over all its element's atoms, and its marks are the means around their 10% and 90% points. Its count includes its share of the bonds, so a formally empty shell has one too.", "Energies are from the Fermi level, and states are counted down to −17 eV. A shell may have gaps between its marks, so its centre is a mean and needn't be a level. Weight in a distant band can pull a mark far out, and the centre too.", "Densities of states are of both spins, and are converged to about 5%, except beside narrow peaks and in dips. Those at the Fermi level are averaged over about 0.1 eV, so beside a steep edge they take in its tail.", "The rest of the states lies in shells that aren't named, such as most elements' outer s, or in no orbital, as between the atoms. Most metals' empty p shells aren't projected on, so their neighbours' counts and shares take in part of that weight.", "These states are calculated without spin–orbit coupling, which would split Bi 6p and Ta 5d.", "The remaining notes are on the crystal's structure and ground state.", "r²SCAN can give a metal moments that are too large, or that the real one lacks, and can choose the wrong order."], "caution": "The crystal's structure or ground state is in some doubt; see the notes after the results.", "structure": {"cell": {"a": 10.658, "c": 5.271}, "sites": [["Ti", "16k", 0.088, 0.2073, 0], ["Ta", "4a", 0, 0, 0.25], ["Bi", "8h", 0.1403, 0.6403, 0]], "relaxed_in": "r²SCAN", "starting_structure": "a calculated one from the Open Quantum Materials Database"}, "values": {"filled_shells": {"Ti 3d": {"electrons_per_atom": 2.9, "centre_eV": -1.3, "lower_mark_eV": -3.3, "upper_mark_eV": -0.2}, "Ta 5d": {"electrons_per_atom": 4.2, "centre_eV": -1.85, "lower_mark_eV": -3.4, "upper_mark_eV": -0.6}, "Bi 6s": {"electrons_per_atom": 1.7, "centre_eV": -11.05, "lower_mark_eV": -11.6, "upper_mark_eV": -8.1}, "Bi 6p": {"electrons_per_atom": 3.8, "centre_eV": -2.74, "lower_mark_eV": -4.5, "upper_mark_eV": -0.8}}, "states_at_the_fermi_level_per_eV_per_atom": 0.72, "mean_states_per_eV_per_atom_in_ranges_from_the_fermi_level": {"−1.5 to 0 eV": 1.08, "−0.3 to 0 eV": 1.02, "0 to 0.3 eV": 0.62, "0 to 1.5 eV": 0.99}, "shares_at_the_fermi_level_percent": {"Ti 3d": 78, "Bi 6p": 8, "Ta 5d": 4, "the rest": 10}, "states_at_the_fermi_level_per_eV_per_atom_of_its_element": {"Ti 3d": 0.99, "Ta 5d": 0.22, "Bi 6s": 0.007, "Bi 6p": 0.2}}, "ground_state": {"method": "r²SCAN", "program": "our DFT code", "energy_above_hull_meV_per_atom": 137, "magnetic_order": "ferrimagnetic", "kind_of_order_is_decided_in_this_method": false}, "notes_on_the_results": {"notes": ["Within 1.5 eV of the Fermi level the density of states, per eV and atom and averaged over about 0.1 eV, is highest (1.58) at the upper end of that range. Within 1.5 eV of the Fermi level it is lowest (0.55) at +0.30 eV.", "The remaining notes are on the crystal's structure and ground state.", "The magnetic order is undecided, since the lowest states are too close to rank with confidence.", "In its magnetic order, a distortion strains the crystal by up to 0.4% and shifts atoms by up to 0.02 Å, which is averaged out in the structure that is given."]}, "run_times": {"this_property": ["Our DFT code, r²SCAN single point with density of states (14 atoms, 8×8×8 k-mesh, 14×14×14 k-mesh for the density of states, spin-polarised): 7.3 min on 16 vCPUs (Intel Xeon)."]}}